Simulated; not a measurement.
{"formula": "LiHSO4", "space_group": "P2_1/c", "property": "orbital make-up of the electronic states", "method": {"name": "r²SCAN+rVV10, with Löwdin's projections of the states", "program": "our DFT code", "known_error": "In our tests on 61 crystals, our DFT code and VASP agreed within 0.05 eV on a centre and 1 point on a share nine times in ten, but another choice of orbitals often changes a share by 10 to 60% of itself, and typically moves a centre by 0.1 eV, or by 0.3 for an early metal's d and 0.7 for a metal's p."}, "notes": ["Our DFT code projects the states on free atoms' orbitals, made orthogonal by Löwdin's method, and our own script averages over energy, so counts and shares are approximate.", "A shell's centre is the mean energy of the middle 80% of its filled states, over all its element's atoms, and its marks are the means around their 10% and 90% points. Its count includes its share of the bonds, so a formally empty shell has one too.", "Energies are from the valence-band top, and states are counted down to −12 eV. A shell may have gaps between its marks, so its centre is a mean and needn't be a level. Weight in a distant band can pull a mark far out, and the centre too.", "The shares of the highest filled and the lowest empty state are means over any states that are degenerate with them. Those within 0.3 eV can differ, since a flatter band nearby can outweigh that state.", "The remaining notes are on the crystal's structure and ground state.", "The gap in r²SCAN+rVV10 is typically 20 to 30% too narrow, by our tests."], "caution": "Some of these results are doubtful; see the notes after them.", "values": {"filled_shells": {"H 1s": {"electrons_per_atom": 0.4, "centre_eV": -8.09, "lower_mark_eV": -10.0, "upper_mark_eV": -3.7}, "S 3p": {"electrons_per_atom": 1.3, "centre_eV": -6.02, "lower_mark_eV": -8.4, "upper_mark_eV": -3.3}, "O 2p": {"electrons_per_atom": 4.9, "centre_eV": -2.76, "lower_mark_eV": -7.0, "upper_mark_eV": -0.2}}, "shares_within_0.3_eV_of_the_valence_band_top_percent": {"O 2p": 99, "the rest": 1}, "shares_within_0.3_eV_of_the_conduction_band_bottom_percent": {"H 1s": 8, "O 2p": 5, "the rest": 87}, "shares_of_the_highest_filled_state_percent": {"O 2p": 99, "the rest": 1}, "shares_of_the_lowest_empty_state_percent": {"H 1s": 7, "O 2p": 4, "the rest": 89}}, "structure": {"cell": {"a": 4.928, "b": 7.199, "c": 8.564, "beta": 92.77}, "sites": [["Li", "4e", 0.0128, 0.1978, 0.0047], ["H", "4e", 0.3426, 0.6165, 0.2684], ["S", "4e", 0.2901, 0.5164, 0.7887], ["O", "4e", 0.1793, 0.5083, 0.6265], ["O", "4e", 0.1937, 0.1336, 0.3825], ["O", "4e", 0.2506, 0.7001, 0.8582], ["O", "4e", 0.3955, 0.0024, 0.7165]], "relaxed_in": "r²SCAN+rVV10", "starting_structure": "a calculated one from the Materials Project"}, "ground_state": {"method": "r²SCAN+rVV10", "program": "our DFT code", "energy_above_hull_meV_per_atom": 0, "magnetic_order": "none"}, "notes_on_the_results": {"notes": ["What a shell has below the lowest energy that is counted, as in the 2s bands of N, O and F, is left out, so its count can be short. That limit may run through a band here, so the marks and centres of H 1s may depend on it.", "The rest of the states lies in shells that aren't named, such as most elements' outer s, or in no orbital, as between the atoms. At the conduction-band bottom it is so large that the named shells are a poor description. Most metals' empty p shells aren't projected on, so their neighbours' counts and shares take in part of that weight."]}, "run_times": {"this_property": ["Our DFT code, r²SCAN+rVV10 single point with density of states (28 atoms, 60 k-points, 616-point k-mesh for the density of states): 39 s on 16 vCPUs (AMD EPYC)."]}}